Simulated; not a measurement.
{"formula": "La2VZnN", "space_group": "P4/mmm", "property": "relaxed structure and formation energy", "method": {"name": "r²SCAN", "program": "dft", "known_error": "On magnetic metals in our tests, it missed measured formation enthalpies by 0.08 eV per atom and volumes by 2% on average. Its competing phases and elements may have used any of our builds. Put on one zero, their energies agreed within 0.13 meV per atom in nine of ten, but about one magnetic run in fifty ended in another state."}, "notes": ["A learned potential took the relaxation's first steps, and DFT finished it. No distortion of lower symmetry was looked for, except any that an order of spins or orbitals brings, so the crystal may be unstable against one.", "The hull is built from a list of measured and predicted phases of these elements, in the same method. Most of those were relaxed by a learned potential and then loosely by DFT, which in a few left the potential's cell as it was.", "In our tests the cohesive energies of 22 transition metals missed by 0.4 eV per atom on average, and a compound carries its elements' errors in proportion.", "The states at the Fermi level are averaged over about 0.1 eV.", "Our list of phases has no other structure of this formula, so none was compared.", "r²SCAN can give a metal moments that are too large, or that the real one lacks, and can choose the wrong order."], "values": {"formation_energy_eV_per_atom": -0.763, "energy_above_hull_meV_per_atom": 30, "cohesive_energy_eV_per_atom": 4.52, "band_gap_eV": 0.0, "states_at_fermi_level_per_eV_per_atom": 0.51, "unenhanced_sommerfeld_coefficient_mJ_per_K2_per_mol_of_atoms": 1.2, "density_g_per_cm3": 6.24, "volume_Å3_per_atom": 21.72, "magnetic_order": "antiferromagnetic", "kind_of_order_is_decided_in_this_method": true, "net_moment_μB_per_formula_unit": 0.0, "dimensions_of_bonding": 3, "is_polar": false, "nearest_neighbours_Å": {"V–N": 1.93, "La–N": 2.65, "La–Zn": 3.28}, "neighbours": {"La": "2 N at 2.65 Å (180° apart), 4 V at 3.28 Å, 4 Zn at 3.28 Å and 6 La (4 at 3.75 and 2 at 3.86 Å)", "V": "2 N at 1.93 Å (180° apart) and 8 La at 3.28 Å", "Zn": "8 La at 3.28 Å", "N": "2 V at 1.93 Å (180° apart) and 4 La at 2.65 Å [NV₂La₄ octahedron]"}, "shortest_distances_of_other_pairs_Å": {"V–Zn": 3.75, "V–V": 3.86, "Zn–Zn": 3.86}, "lowest_mixture_of_other_formulas": [{"formula": "La3ZnN", "space_group": "Pnma", "share_of_atoms": 0.5, "formation_energy_eV_per_atom": -0.799, "structure_is_from": "OQMD"}, {"formula": "V2N", "space_group": "P-31m", "share_of_atoms": 0.3, "formation_energy_eV_per_atom": -1.094, "structure_is_from": "the Materials Project"}, {"formula": "LaZn", "space_group": "Pm-3m", "share_of_atoms": 0.2, "formation_energy_eV_per_atom": -0.329, "structure_is_from": "the Materials Project"}], "energy_above_that_mixture_meV_per_atom": 30}, "structure": {"cell": {"a": 5.305, "c": 3.859}, "sites": [["La", "2e", 0, 0.5, 0.5], ["V", "1a", 0, 0, 0], ["Zn", "1c", 0.5, 0.5, 0], ["N", "1b", 0, 0, 0.5]], "relaxed_in": "r²SCAN", "before_relaxation": {"source": "a calculated one from the Alexandria database", "space_group": "P4/mmm", "cell": {"a": 5.297, "c": 3.879}, "sites": [["La", "2e", 0, 0.5, 0.5], ["V", "1a", 0, 0, 0], ["Zn", "1c", 0.5, 0.5, 0], ["N", "1b", 0, 0, 0.5]]}}, "notes_on_the_results": {"notes": ["The formation energy is relative to double hcp La, bcc V, hcp Zn and N₂ molecules."]}, "run_times": {"relaxation_and_ground_state": ["The learned potential PET-OMat, first guess at the structure, which DFT may not use (5 atoms): 10 s on 4 vCPUs (AMD EPYC).", "r²SCAN single point, 11 runs: from 5 s (5 atoms, 90 k-points, spin-polarised) to 22 s (5 atoms, 784 k-points, spin-polarised) on 4 vCPUs, summing to 2.3 min.", "r²SCAN single point (10 atoms, 400 k-points, spin-polarised): 11 s on 16 vCPUs (AMD EPYC).", "r²SCAN relaxation (5 atoms, 350 k-points, spin-polarised, 5 steps): 12 s on 4 vCPUs (AMD EPYC).", "r²SCAN relaxation (10 atoms, 180 k-points, spin-polarised, 4 steps): 11 s on 16 vCPUs (AMD EPYC).", "r²SCAN single point with band energies (10 atoms, 400 k-points, bands at 128 k-points, spin-polarised): 18 s on 16 vCPUs (AMD EPYC).", "Together these used 21 vCPU-minutes."]}}